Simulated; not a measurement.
{"formula": "LiRuBr6", "space_group": "C2/m", "property": "electric field gradients and quadrupole couplings", "method": {"name": "r²SCAN+rVV10", "program": "dft", "known_error": "In our tests on 74 crystals, none a known magnet or with a U, 83 quadrupole couplings lay typically 10% from the measured ones, but small ones can be far off, and in four salts with nearly degenerate d orbitals Fe's Mössbauer splittings were mostly 1.6 to 3 times too large."}, "notes": ["The gradients are for atoms at rest. Vzz is the tensor's principal value of largest size. A coupling is the size of eQVzz/h, for the isotope's tabulated quadrupole moment Q (Stone, IAEA, INDC(NDS)-0833, 2021). A site's number counts its element's sites in the structure's order.", "The gradients are those of the magnetic state, whose order, uneven filling of the orbitals or slight distortion can give a site a gradient or an asymmetry that the structure's symmetry forbids. Where it makes a site's atoms differ, the largest is given. An NQR line leaves out the hyperfine field of that order, which would split it.", "The remaining notes are on the crystal's structure and ground state.", "Without a U, the gap in r²SCAN+rVV10 of a compound with moments on an open d shell can be several times too narrow.", "r²SCAN+rVV10 can choose the wrong magnetic order, or give one to a crystal that really has none."], "caution": "The crystal's structure or ground state is in some doubt; see the notes after the results.", "structure": {"cell": {"a": 6.527, "b": 10.972, "c": 6.409, "beta": 111.87}, "sites": [["Li", "2a", 0, 0, 0], ["Ru", "2d", 0, 0.5, 0.5], ["Br", "4i", 0.2708, 0, 0.7266], ["Br", "8j", 0.2359, 0.339, 0.7446]], "relaxed_in": "r²SCAN+rVV10", "starting_structure": "a calculated one from the Alexandria database"}, "values": {"sites": {"Li": {"Vzz_1e21_V_per_m2": 0.15, "asymmetry": 0.18, "isotope": "7Li", "quadrupole_coupling_size_MHz": 0.145, "highest_NQR_line_MHz": 0.073}, "Ru": {"Vzz_1e21_V_per_m2": -2.85, "asymmetry": 0.56, "isotope": "101Ru", "quadrupole_coupling_size_MHz": 31.7, "highest_NQR_line_MHz": 9.01}, "Br1": {"Vzz_1e21_V_per_m2": 37.2, "asymmetry": 0.18, "Vzz_axis": "towards a neighbouring Ru", "isotope": "79Br", "quadrupole_coupling_size_MHz": 278, "highest_NQR_line_MHz": 140}, "Br2": {"Vzz_1e21_V_per_m2": 38.9, "asymmetry": 0.3, "Vzz_axis": "towards a neighbouring Ru", "isotope": "79Br", "quadrupole_coupling_size_MHz": 290, "highest_NQR_line_MHz": 147}}}, "ground_state": {"method": "r²SCAN+rVV10", "program": "dft", "energy_above_hull_meV_per_atom": 43, "magnetic_order": "antiferromagnetic"}, "notes_on_the_results": {"notes": ["By Löwdin's projections, Br1's p orbital along the axis of Vzz holds 1.56 electrons, and the two across it 1.84 each on average; Br2's p orbital along the axis of Vzz holds 1.54 electrons, and the two across it 1.88 each on average. These counts move charge from anions to cations, so they compare only between sites with like neighbours, and to about 0.03 electron. In our tests such counts followed large changes of a gradient, but not always those of about 10%.", "The remaining notes are on the crystal's structure and ground state.", "The ground state leaves out spin–orbit coupling, which is strong on Ru, and can change or remove the moments, and with them the order and any gap."]}, "run_times": {"this_property": ["r²SCAN+rVV10 single point with electric field gradients (16 atoms, 90 k-points, spin-polarised): 24 s on 16 vCPUs (Intel Xeon).", "r²SCAN+rVV10 single point (16 atoms, 90 k-points, spin-polarised): 34 s on 16 vCPUs (Intel Xeon).", "Together these used 15 vCPU-minutes."]}}